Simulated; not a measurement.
{"material": "amorphous Si₆₁B₂₇Al₁₂ oxynitride with 29% N", "family": "silicate glasses and oxynitrides", "design": {"base": "Si", "second": "B", "second_percent": 27, "third": "Al", "third_percent": 12, "fourth": null, "fourth_percent": 0, "nitrogen": 29}, "nominal_atomic_percent": {"Al": 4.66, "B": 10.48, "N": 17.74, "O": 43.44, "Si": 23.68}, "method": "The learned potential PET-MAD-S 1.6 cooled 6 melts of about 100 atoms (starting temperature 4000 to 4300 K) at 110 to 120 K/ps, with its pressure corrected to DFT's, to 45% of their starting temperature, and then to 300 K in a few ps. r²SCAN+rVV10 then relaxed each glass's atoms and volume at 0 K. Springs kept the hot anions from pairing. So fast a quench leaves more disorder than a real glass has, and the composition may really crystallise or unmix. VASP then calculated the cells in r²SCAN+rVV10 at one k-point, without spin. A cell counts as relaxed if no force is over 0.15 eV/Å. A learned potential proposes how the ions follow a strain or a field, and directions in which it slides are pinned. That can leave one cell's modulus a fifth too high. The moduli are Voigt's averages, an upper bound. Neighbours are counted within 1.32 times the cation's usual distance to its three nearest anions, and their means are over the cations. The mean bond length averages each kind of bond's median. The formation energy is from the elements' crystals and molecules, whose runs had their own cutoff and k-meshes, with no correction. The electrons' responses are plain r²SCAN's. The spectrum is of independent electrons on a finer mesh, with the empty bands raised by HSE06's shift. Tauc's line is fitted where α is 30,000 to 200,000 per cm, and no gap is given where it ends well below the cells' lowest transitions. The index is at 633 nm, from ε∞ in a finite field, with that spectrum's dispersion.", "check_against_measurements": {"summary": "Against measurements on dense films and bulk glasses of oxides and oxynitrides, this method's mean error, and its root-mean-square error in a change, were: density 1% low and 5% (45 cases); Young's modulus 18% low and 21% (29 cases); index 1% high and 3% (34 cases); dielectric constant κ 3% low and 37% (76 cases); Tauc gap 13% low and 23% (31 cases, and 1 with no value). Over amorphous materials of all sorts, they were 1% high and 2% for 50 bond lengths, and 1% high and 13% for 53 coordination numbers. No formation energy or thermal conductivity was compared.", "properties": {"density": {"bar": "met", "least_change_taken_as_resolved": "12%"}, "Young's modulus": {"bar": "missed, with an error in a change of 21% (23% among films), against a bar of 11% and 64% for predicting no change", "least_change_taken_as_resolved": "26%"}, "refractive index": {"bar": "missed, with an error in a change of 4.1% among films, against a bar of 3.5% and 19% for predicting no change", "least_change_taken_as_resolved": "7%"}, "dielectric constant κ": {"bar": "missed, with an error in a change of 37% (45% among films), against a bar of 15% and 90% for predicting no change", "least_change_taken_as_resolved": "57%"}, "Tauc gap": {"bar": "missed, with an error in a change of 23%, against a bar of 9% and 39% for predicting no change", "least_change_taken_as_resolved": "26%"}, "mean bond length": {"bar": "missed, with an error in a change of 2.7% among films, against a bar of 2% and 22% for predicting no change", "least_change_taken_as_resolved": "4%"}, "mean coordination number": {"bar": "missed, with an error in a change of 13% (15% among films), against a bar of 10% and 69% for predicting no change", "least_change_taken_as_resolved": "17%"}}}, "density_g_per_cm3": {"mean": 2.378, "standard_error": 0.028, "cells": 6}, "youngs_modulus_gpa": {"mean": 97.175, "standard_error": 3.736, "cells": 6}, "refractive_index": {"mean": 1.614, "standard_error": 0.004, "cells": 4}, "static_dielectric_constant": {"mean": 4.904, "standard_error": 0.09, "cells": 4}, "tauc_gap_ev": {"mean": 5.705, "standard_error": 0.158, "cells": 4}, "mean_coordination": {"mean": 3.739, "standard_error": 0.015, "cells": 6}, "mean_bond_length_angstrom": {"mean": 1.623, "standard_error": 0.001, "cells": 6}, "formation_energy_ev_per_atom": {"mean": -2.257, "standard_error": 0.013, "cells": 6}, "reuss_lower_bound_on_youngs_modulus_gpa": 85.789, "neighbours": {"Al": {"N": {"number": 1.571, "median_distance_angstrom": 1.859}, "O": {"number": 2.607, "median_distance_angstrom": 1.762}}, "B": {"N": {"number": 1.317, "median_distance_angstrom": 1.45}, "O": {"number": 1.651, "median_distance_angstrom": 1.377}}, "N": {"Al": {"number": 0.411, "median_distance_angstrom": 1.859}, "B": {"number": 0.776, "median_distance_angstrom": 1.45}, "Si": {"number": 1.813, "median_distance_angstrom": 1.722}}, "O": {"Al": {"number": 0.279, "median_distance_angstrom": 1.762}, "B": {"number": 0.397, "median_distance_angstrom": 1.377}, "Si": {"number": 1.439, "median_distance_angstrom": 1.624}}, "Si": {"N": {"number": 1.357, "median_distance_angstrom": 1.722}, "O": {"number": 2.636, "median_distance_angstrom": 1.624}}}, "spectrum": {"note": "Near and below the gap it includes the defect states that so fast a quench leaves.", "photon_energy_ev": [4.7, 5.2, 5.7, 6.2, 6.7, 7.2, 7.7, 8.2, 8.7], "epsilon_2": [0.003, 0.011, 0.056, 0.151, 0.262, 0.488, 0.794, 1.088, 1.44]}, "notes_on_the_results": {"remarks": ["HSE06's highest filled and lowest empty levels at Γ, which may be a defect's, lie 4.23, 4.32, 4.92, 5.13 eV apart in the cells. It puts the six levels on each side of the gap 0.98 eV further apart, on average, than r²SCAN does.", "Tauc's line is fitted to the cells' mean r²SCAN spectrum of independent electrons, raised by that much, where α is 30,000 to 200,000 cm⁻¹. α first reaches 10,000 cm⁻¹ at 5.75 eV and 100,000 cm⁻¹ at 7.25 eV.", "The cells' own indices are 1.618, 1.604, 1.613, 1.621, and those cells' mean density is 2.352 g/cm³."]}, "run_times": ["melt and quench on the learned potential PET-MAD-S 1.6 (with VASP's single points, to correct its pressure), 6 runs (98 to 103 atoms): 2,678 to 7,291 s each on 4 vCPUs (AMD EPYC, Intel Xeon).", "r²SCAN+rVV10 relaxation in VASP, 6 runs (98 to 103 atoms): 241 to 1,067 s each on 16 vCPUs (AMD EPYC, Intel Xeon).", "r²SCAN response to a field in VASP, 4 runs (98 to 103 atoms): 1,070 to 1,545 s each on 16 vCPUs (AMD EPYC, Intel Xeon).", "r²SCAN response to a field in VASP (again, by damped steps, as the Born charges had missed their sum rule), 2 runs (98 to 103 atoms): 1,709 to 2,466 s each on 16 vCPUs (AMD EPYC).", "r²SCAN+rVV10 force constants in VASP, 4 runs (98 to 103 atoms): 422 to 567 s each on 16 vCPUs (AMD EPYC, Intel Xeon).", "r²SCAN+rVV10 elastic constants in VASP, 6 runs (98 to 103 atoms): 643 to 1,127 s each on 16 vCPUs (AMD EPYC, Intel Xeon).", "HSE06 levels in VASP, 4 runs (98 to 103 atoms): 113 to 169 s each on 16 vCPUs (AMD EPYC, Intel Xeon).", "r²SCAN optical spectrum in VASP, 4 runs (98 to 103 atoms): 434 to 688 s each on 16 vCPUs (AMD EPYC, Intel Xeon)."]}